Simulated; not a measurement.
{"formula": "CaV3O(PO4)3", "space_group": "P2_1", "property": "relaxed structure and formation energy", "method": {"name": "r²SCAN+U (U = 1 eV on V)", "program": "dft", "known_error": "On oxides and halides with a U in our tests, it missed measured formation enthalpies by 0.03 eV per atom and volumes by 1% on average. Its competing phases and elements may have used any of our builds. Put on one zero, their energies agreed within 0.13 meV per atom in nine of ten, but about one magnetic run in fifty ended in another state."}, "notes": ["A learned potential took the relaxation's first steps, and DFT finished it. No distortion of lower symmetry was looked for, except any that an order of spins or orbitals brings, so the crystal may be unstable against one.", "The hull is built from a list of measured and predicted phases of these elements, in the same method. Most of those were relaxed by a learned potential and then loosely by DFT, which in a few left the potential's cell as it was.", "The energies of the metals with a U, and of O₂, F₂ and Cl₂, each have a shift that is fitted to measured formation enthalpies.", "A label such as V1 counts that element's sites, in the structure's order.", "The formation energy is relative to fcc Ca, V's fitted energy, black P (measured enthalpies usually start from red P or else from white P, which lies higher) and O₂'s fitted energy.", "In our tests on oxides, the gap in r²SCAN with a U missed measured ones by 0.5 eV on average, and was about as often too wide as too narrow.", "r²SCAN+U can choose the wrong magnetic order, or give one to a crystal that really has none.", "With a U, an order of the d orbitals can distort a crystal far more than it really does."], "caution": "Some of these results are doubtful; see the notes after them.", "structure": {"cell": {"a": 7.452, "b": 6.424, "c": 10.202, "beta": 99.99}, "sites": [["Ca", "2a", 0.1623, 0, 0.1985], ["V", "2a", 0.1486, 0.0022, 0.7984], ["V", "2a", 0.2777, 0.4955, 0.4377], ["V", "2a", 0.4993, 0.2526, 0.0001], ["P", "2a", 0.1815, 0.5033, 0.1113], ["P", "2a", 0.2377, 0.5054, 0.7639], ["P", "2a", 0.2855, 0.999, 0.5109], ["O", "2a", 0.0122, 0.0032, 0.9677], ["O", "2a", 0.1198, 0.6886, 0.7927], ["O", "2a", 0.1221, 0.3165, 0.7856], ["O", "2a", 0.1394, 0.5053, 0.255], ["O", "2a", 0.1514, 0.9951, 0.6081], ["O", "2a", 0.249, 0.1887, 0.4163], ["O", "2a", 0.2572, 0.8143, 0.414], ["O", "2a", 0.2878, 0.5173, 0.6256], ["O", "2a", 0.289, 0.304, 0.0945], ["O", "2a", 0.2897, 0.7014, 0.0933], ["O", "2a", 0.3763, 0.0027, 0.9085], ["O", "2a", 0.4189, 0.5024, 0.867], ["O", "2a", 0.4795, 0.0093, 0.5921]], "relaxed_in": "r²SCAN+U (U = 1 eV on V)", "before_relaxation": {"source": "a calculated one from the Materials Project", "space_group": "P2_1/m", "cell": {"a": 7.656, "b": 6.386, "c": 10.497, "beta": 99.99}, "sites": [["Ca", "2e", 0.3453, 0.25, 0.8064], ["V", "2a", 0, 0, 0], ["V", "2e", 0.3583, 0.25, 0.199], ["V", "2e", 0.7794, 0.25, 0.4375], ["P", "2e", 0.2147, 0.25, 0.4873], ["P", "2e", 0.6831, 0.25, 0.1121], ["P", "2e", 0.7392, 0.25, 0.7631], ["O", "2e", 0.0214, 0.25, 0.4127], ["O", "2e", 0.1221, 0.25, 0.0898], ["O", "2e", 0.3418, 0.25, 0.3903], ["O", "2e", 0.4926, 0.25, 0.0326], ["O", "2e", 0.6411, 0.25, 0.253], ["O", "2e", 0.7905, 0.25, 0.6299], ["O", "2e", 0.9108, 0.25, 0.8686], ["O", "4f", 0.2117, 0.548, 0.9047], ["O", "4f", 0.2503, 0.0601, 0.5828], ["O", "4f", 0.3806, 0.5623, 0.2125]]}}, "values": {"formation_energy_eV_per_atom": -2.709, "energy_above_hull_meV_per_atom": 16, "band_gap_eV": 0.86, "gap_is_direct": true, "least_direct_gap_eV": 0.86, "density_g_per_cm3": 3.41, "volume_Å3_per_atom": 12.02, "magnetic_order": "ferromagnetic", "kind_of_order_is_decided_in_this_method": false, "net_moment_μB_per_formula_unit": 6.0, "dimensions_of_bonding": 3, "is_polar": true, "nearest_neighbours_Å": {"P–O": 1.52, "V–O": 1.87, "Ca–O": 2.42}, "neighbours": {"Ca": "10 O (7 at 2.42 to 2.52 and 3 at 3.24 to 3.31 Å) [1 more O at 3.60 Å]", "V1 and V3": "6 O at 1.87 to 2.15 Å [VO₆ octahedron, uneven bonds, angles 67 to 116°]", "V2": "5 O at 1.89 to 2.06 Å [distorted VO₅ square pyramid]", "P1, P2 and P3": "4 O at 1.52 to 1.56 Å", "O1, O2, O3, O6, O7, O9 and O10": "1 P at 1.53 to 1.55 Å, 1 V at 1.99 to 2.15 Å (P–O–V 96 to 138°) and 1 Ca at 2.42 to 2.52 Å", "O4": "1 P at 1.55 Å and 2 V at 1.97 and 2.12 Å", "O5, O8 and O13": "1 P at 1.52 to 1.54 Å and 1 V at 1.89 to 1.95 Å (P–O–V 138 to 162°)", "O11": "3 V (1 at 1.87 and 2 at 2.00 Å)", "O12": "1 P at 1.56 Å, 2 V at 2.12 Å and 1 Ca at 3.30 Å"}, "shortest_distances_of_other_pairs_Å": {"Ca–P": 3.07, "V–V": 3.21, "Ca–V": 3.84}, "lowest_mixture_of_other_formulas": [{"formula": "CaV2O(PO4)2", "space_group": "Pnma", "share_of_atoms": 0.7, "formation_energy_eV_per_atom": -2.79, "structure_is_from": "the Materials Project"}, {"formula": "VPO4", "space_group": "Cmcm", "share_of_atoms": 0.3, "formation_energy_eV_per_atom": -2.574, "structure_is_from": "the Materials Project"}], "energy_above_that_mixture_meV_per_atom": 16}, "notes_on_the_results": {"notes": ["Another state ties with parallel spins, which are shown by convention.", "The crystal's relaxation began in space group P2_1/m with 40 atoms in the primitive cell, and didn't keep that symmetry.", "Through its 10 O, Ca shares edges with 6 V and 4 P, and corners with 2 Ca, 1 V and 2 P. Through its 6 O, V1 shares edges with 2 Ca and 1 P, and corners with 1 Ca, 3 V (V–O–V 125 to 126°) and 3 P. Through its 5 O, V2 shares edges with 2 Ca, and corners with 1 V (V–O–V 126°) and 5 P. Through its 6 O, V3 shares edges with 2 Ca and 2 V, and corners with 2 V (V–O–V 125°) and 4 P. Through its 4 O, P1 shares edges with 2 Ca and 1 V, and corners with 1 Ca and 3 V. Through its 4 O, P2 shares an edge with 1 Ca, and corners with 1 Ca and 5 V. Through its 4 O, P3 shares an edge with 1 Ca, and corners with 4 V.", "No other structure of this formula was found to lie lower.", "The magnetic order is undecided, since the lowest states are too close to rank with confidence.", "Occupations of the d shells' natural orbitals, out of 1 for each spin, with U = 1 eV on V: V3, majority 0.99, 0.98, 0.30, 0.19, 0.14 and minority 0.21, 0.17, 0.10, 0.06, 0.05; V1, majority 0.99, 0.98, 0.27, 0.20, 0.15 and minority 0.20, 0.18, 0.11, 0.08, 0.06; V2, majority 0.99 × 2, 0.22, 0.20, 0.15 and minority 0.19, 0.17, 0.11, 0.08, 0.07.", "The electrons with a U may settle in several states, and this is the lowest that a search found in this cell. The orbitals with a U have less symmetry than the starting structure, and the atoms were free to follow.", "The band gap is direct, at the zone-boundary point k = (0.5, 0, 0). Both edges of the gap belong to the majority spin. The conduction bands are as low at the zone-boundary point k = (0.5, 0, −0.5), to within 0.01 eV. Here k is in the reciprocal axes of the conventional cell."]}, "run_times": {"relaxation_and_ground_state": ["The learned potential PET-OMat, first guess at the structure, which DFT may not use (40 atoms): 14 s on 4 vCPUs (AMD EPYC).", "r²SCAN+U single point, 57 runs: from 16 s (40 atoms, 18 k-points, spin-polarised) to 2.6 min (160 atoms, 16 k-points, spin-polarised, light settings) on 16 vCPUs, summing to 54 min.", "r²SCAN+U single point, 2 runs (40 atoms, 12 k-points, spin-polarised, light settings): 31 to 41 s each on 4 vCPUs (AMD EPYC).", "r²SCAN+U search for the lowest filling of the orbitals, 3 runs (40 atoms, 8 k-points, spin-polarised, light settings): 57 s to 22 min each on 4 vCPUs (AMD EPYC), summing to 29 min.", "r²SCAN+U relaxation, 6 runs (spin-polarised): from 65 s (40 atoms, 48 k-points, 2 steps) to 4.6 min (80 atoms, 40 k-points, 5 steps) on 16 vCPUs (AMD EPYC), summing to 14 min.", "r²SCAN+U single point with band energies, 2 runs (40 atoms, 80 k-points, spin-polarised): 97 s (bands at 37 k-points) and 2.6 min (bands at 100 k-points) on 16 vCPUs (AMD EPYC).", "Together these used 21 vCPU-hours."]}}